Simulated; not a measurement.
{"formula": "Nb2BSb", "space_group": "P6_3/mmc", "property": "relaxed structure and formation energy", "method": {"name": "r²SCAN", "program": "dft", "known_error": "On compounds other than oxides and halides in our tests, it missed measured formation enthalpies by 0.06 eV per atom and volumes by 1.6% on average. Its competing phases and elements may have used any of our builds. Put on one zero, their energies agreed within 0.13 meV per atom in nine of ten, but about one magnetic run in fifty ended in another state."}, "notes": ["A learned potential took the relaxation's first steps, and DFT finished it. No distortion of lower symmetry was looked for, except any that an order of spins or orbitals brings, so the crystal may be unstable against one.", "The values with spin–orbit coupling rest on a further run, with no atom moved. All the others leave it out.", "The hull is built from a list of measured and predicted phases of these elements, in the same method. Most of those were relaxed by a learned potential and then loosely by DFT, which in a few left the potential's cell as it was.", "In our tests the cohesive energies of 22 transition metals missed by 0.4 eV per atom on average, and a compound carries its elements' errors in proportion.", "The states at the Fermi level are averaged over about 0.1 eV.", "Our list of phases has no other structure of this formula, so none was compared."], "values": {"formation_energy_eV_per_atom": -0.527, "energy_above_hull_meV_per_atom": 75, "cohesive_energy_eV_per_atom": 5.93, "band_gap_eV": 0.0, "states_at_fermi_level_per_eV_per_atom": 0.32, "unenhanced_sommerfeld_coefficient_mJ_per_K2_per_mol_of_atoms": 0.75, "density_g_per_cm3": 8.01, "volume_Å3_per_atom": 16.51, "magnetic_order": "none", "formation_energy_with_spin_orbit_eV_per_atom": -0.529, "band_gap_with_spin_orbit_eV": 0.0, "states_at_fermi_level_with_spin_orbit_per_eV_per_atom": 0.32, "dimensions_of_bonding": 3, "is_polar": false, "nearest_neighbours_Å": {"Nb–B": 2.3, "Nb–Sb": 2.86}, "neighbours": {"Nb": "3 B at 2.30 Å, 3 Sb at 2.86 Å and 9 Nb (3 at 3.06 and 6 at 3.44 Å)", "B": "6 Nb at 2.30 Å [BNb₆ octahedron, angles 83 to 97°]", "Sb": "6 Nb at 2.86 Å [trigonal prism]"}, "shortest_distances_of_other_pairs_Å": {"Sb–Sb": 3.44}, "lowest_mixture_of_other_formulas": [{"formula": "NbB", "space_group": "Cmcm", "share_of_atoms": 0.5, "formation_energy_eV_per_atom": -0.851, "structure_is_from": "the Materials Project"}, {"formula": "Nb5Sb4", "space_group": "I4/m", "share_of_atoms": 0.375, "formation_energy_eV_per_atom": -0.367, "structure_is_from": "the Materials Project"}, {"formula": "NbSb2", "space_group": "C2/m", "share_of_atoms": 0.125, "formation_energy_eV_per_atom": -0.319, "structure_is_from": "the Materials Project"}], "energy_above_that_mixture_meV_per_atom": 75}, "structure": {"cell": {"a": 3.439, "c": 12.894}, "sites": [["Nb", "4f", "1/3", "2/3", 0.5903], ["B", "2a", 0, 0, 0], ["Sb", "2c", "1/3", "2/3", 0.25]], "relaxed_in": "r²SCAN", "before_relaxation": {"source": "a calculated one from the Open Quantum Materials Database", "space_group": "P6_3/mmc", "cell": {"a": 3.428, "c": 13.075}, "sites": [["Nb", "4f", "1/3", "2/3", 0.5903], ["B", "2a", 0, 0, 0], ["Sb", "2c", "1/3", "2/3", 0.25]]}}, "notes_on_the_results": {"notes": ["The formation energy is relative to bcc Nb, α-rhombohedral B and rhombohedral Sb.", "No lower state came from starting with parallel spins."]}, "run_times": {"relaxation_and_ground_state": ["The learned potential PET-MAD, first guess at the structure, which DFT may not use (8 atoms): 13 s on 4 vCPUs (AMD EPYC).", "r²SCAN single point, 5 runs (8 atoms): from 6 s (300 k-points, light settings) to 12 s (300 k-points, spin-polarised, light settings) on 4 vCPUs (AMD EPYC), summing to 45 s.", "r²SCAN relaxation (8 atoms, 363 k-points, 5 steps): 11 s on 4 vCPUs (AMD EPYC).", "r²SCAN relaxation (8 atoms, 784 k-points, 4 steps): 8 s on 16 vCPUs (AMD EPYC).", "r²SCAN single point with band energies (8 atoms, 432 k-points, bands at 144 k-points): 14 s on 4 vCPUs (AMD EPYC).", "r²SCAN single point with density of states (8 atoms, 243 k-points, 1,944-point k-mesh for the density of states): 11 s on 4 vCPUs (AMD EPYC).", "r²SCAN+SOC single point with density of states (8 atoms, 243 k-points, 1,944-point k-mesh for the density of states): 14 s on 16 vCPUs (AMD EPYC).", "Together these used 12 vCPU-minutes."]}}